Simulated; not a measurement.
{"fragment": "CH2CO", "formula": "C2H2O", "covered_by": "CO*, 8 in the cell, or 7.8 a nm²", "face": "Ir(111)", "about": "Part of a network of reactions for the thermal atomic layer deposition of Ir on itself. The slab was cut from the crystal at rev-vdW-DF2's lattice (a = 3.859 Å), and is 11.1 Å thick, with its lowest 67% of atoms held. In rev-vdW-DF2's tests of this slab with Cl, CO and an adatom, a finer k-mesh than the energies' moved an energy of adsorption by up to 0.02 eV (1.0%), a wider cell (where the site was the same) by 0.05 eV (2.3%), and more held layers by 0.06 eV (2.9%), where the percentages are of those energies' mean size.", "method": "Plane-wave PAW DFT in our DFT code. rev-vdW-DF2 made the structures and vibrations, from starts that learned potentials proposed, and r²SCAN+rVV10, optB88-vdW and RPBE are single points on those structures. optB88-vdW is close kin to rev-vdW-DF2, so their agreement shows little. RPBE has no dispersion, so it binds large fragments too weakly, to the slab and to each other. A star marks what is adsorbed. Energies are electronic, with no zero-point energy unless they say so. PET-MAD ran with D3 dispersion. The slab is Ir96, with its lowest 64 atoms held, in a cell of 1.03 nm² by 27.5 Å, with a dipole correction. Its k-mesh is 2×2 shifted for structures and 3×3 shifted for energies, which are extrapolated from a Gaussian smearing of 0.2 eV. Each energy had a search for lower electronic states. rev-vdW-DF2's also tested for a magnet, and the other methods have spin only where it found one. In a bond or a structure the slab's atoms are marked (s) and the layer's (l), and z is from the slab's highest atom under the layer alone. Atoms count as bonded within 1.22 times the sum of their covalent radii plus 0.1 Å, and hollows of different stacking aren't told apart. Wavenumbers are with the slab held still, so by the reduced mass the stretch of a bond to one of its atoms is too low, by up to about half where that atom is much the lighter. The layer is held still too, so the stretch of a heavy atom's bond to one of its light atoms can be several times too low. The layer's copies are spectators, and whatever the equation names is added to them. Every structure has that same count, which stay whole on the slab but are arranged anew, and its energy is taken against the layer alone, as its own search arranged it, which needn't be the lowest way. What is added can squeeze the spectators into the rest of a small cell, which can cost more than on a wide face at this coverage. Only a metal atom that is added, bare or in a complex, may bond to spectators, and not if one of its ligands is their like. Any other bond to one counts as another species, and so as another step. Whether such a layer would form, or last at a process's temperature, isn't tested here.", "the_layer_alone_in_rev-vdW-DF2": {"copies_by_their_bonds": {"C to 1 Ir": 8}}, "known_errors": ["Against 9 binding energies of H, O and small molecules on Ru, Rh and Ir, derived from measurements, the mean absolute error was 0.33 eV (29% of the mean size) in rev-vdW-DF2, 0.49 (43%) in r²SCAN+rVV10, 0.33 (29%) in optB88-vdW and 0.29 (25%) in RPBE. In rev-vdW-DF2, all of them were too strong. RPBE's error is mostly that of NH₃ and two alkanes, which it binds too weakly or not at all. In rev-vdW-DF2, 7 differences between them of over 0.2 eV (0.61 on average) were 25% off, and 100% had the right sign. So rev-vdW-DF2 missed our pass mark (0.2 eV and 25%, with differences under 50% off and 85% right in sign). Trends between faces are barely tested. No measured case had a halogen, a precursor or a large ligand, or was on Mo or a compound.", "That check is of clean faces. Among spectators only two values were checked, water's binding among O on Ru and CO's barrier to burning among O on Rh (with 0.44 of a layer, against the measured 0.5), and the mean absolute error was 0.18 eV (20% of the mean size) in rev-vdW-DF2, 0.33 (37%) in r²SCAN+rVV10, 0.18 (21%) in optB88-vdW and 0.27 (30%) in RPBE. These are too few for a pass.", "A lower arrangement may exist. A fragment that is no step's reactant has seldom had such a start.", "Of 161 random states and tops on covered faces, a search twice as long from another seed found one lower by over 0.1 eV for 29 (18%), by 1.12 eV at most, and only a higher one for 25. It found one for 1 of the 2 that had none.", "In 14 random cases with no spin in the narrower cells, VASP's r²SCAN+rVV10 gave the saddles' heights over their two ends within 0.008 eV of this program's on average (1.0% of their mean size), and 0.04 eV at worst."], "search": "The learned potential PET-MAD relaxed 72 starts, and then 32 changes to the lowest. Another learned potential relaxed the lowest again. DFT relaxed 4 of the proposed structures.", "reaction": "CH2CO(g) → CH2CO*", "its_energy_eV": {"covered": {"rev-vdW-DF2": -1.13, "r²SCAN+rVV10": -1.4, "optB88-vdW": -1.1, "RPBE": 0.2, "range": "1.60 eV, 167% of their mean size (0.30 eV without RPBE)", "signs": "differ, but only by RPBE's"}, "clean": {"rev-vdW-DF2": -1.84, "r²SCAN+rVV10": -2.18, "optB88-vdW": -1.75, "RPBE": -0.87}}, "rise_from_the_clean_face_eV": {"rev-vdW-DF2": 0.71, "r²SCAN+rVV10": 0.78, "optB88-vdW": 0.65, "RPBE": 1.07, "range": "0.42 eV, 52% of their mean size (0.13 eV without RPBE)", "signs": "agree"}, "in_rev-vdW-DF2": {"bonded": "C to 1 Ir (×2)", "bonded_on_the_clean_face": "C to 1 Ir; C to 3 Ir; O to 1 Ir", "bonds_to_the_slab_Å": {"C1–Ir(s)": [2.14], "C4–Ir(s)": [2.07]}, "own_bonds_Å": {"C1–H2": 1.1, "C1–H3": 1.1, "C1–C4": 1.49, "C4–O5": 1.21}, "bader_charge_e": -0.22, "bader_charges_e": {"C1": -0.12, "H2": 0.06, "H3": 0.05, "C4": 0.84, "O5": -1.05}, "work_function_eV": {"the_layer_alone": 6.23, "with_it": 6.24}, "wavenumbers_cm-1": "86 144 208 273 417 449 590 678 935 1027 1048 1351 1662 2957 3021", "to_the_nearest_spectators_Å": ["H3–C(l) 2.45", "H2–C(l) 2.59", "O5–C(l) 3.02"], "structure_Å": "C1 0.00 0.00 1.89; H2 -0.20 0.82 2.60; H3 0.85 -0.60 2.25; C4 -1.16 -0.93 1.75; O5 -2.03 -1.16 2.55; Ir(s) 0.31 0.62 -0.14; Ir(s) -1.06 -1.67 -0.18; C(l) 2.95 0.59 1.82; C(l) -0.62 3.23 1.79; C(l) -2.81 -3.98 1.80"}, "run_times": ["a search for a fragment's layers with the learned potential PET-MAD (136 atoms): 3,047 s on 16 vCPUs (AMD EPYC).", "anneals by molecular dynamics, and relaxations with a learned potential, and not DFT (112 atoms): 83 s on one shared H100.", "relaxations with a learned potential, and not DFT, 2 runs (112 to 117 atoms): 2 s each on one shared H100.", "rev-vdW-DF2 relaxation of a slab in our DFT code, 9 runs (112 to 117 atoms): 79 to 174 s each on 16 vCPUs (AMD EPYC, Intel Xeon).", "rev-vdW-DF2 single point on a slab in our DFT code, with a search for lower electronic states, 4 runs (112 to 117 atoms): 47 to 678 s each on 16 vCPUs (AMD EPYC).", "a search for a fragment's poses with the learned potential PET-MAD (101 atoms): 190 s on 16 vCPUs (AMD EPYC).", "a search for a fragment's poses among spectators with the learned potential PET-MAD (117 atoms): 352 s on 16 vCPUs (Intel Xeon).", "r²SCAN+rVV10 single point on a slab in our DFT code, with a search for lower electronic states, 2 runs (112 to 117 atoms): 358 to 616 s each on 16 vCPUs (AMD EPYC, Intel Xeon).", "optB88-vdW single point on a slab in our DFT code, with a search for lower electronic states, 2 runs (112 to 117 atoms): 72 to 105 s each on 16 vCPUs (AMD EPYC).", "RPBE single point on a slab in our DFT code, with a search for lower electronic states, 2 runs (112 to 117 atoms): 49 to 86 s each on 16 vCPUs (AMD EPYC).", "rev-vdW-DF2 force constants of an adsorbate by finite differences in our DFT code (117 atoms): 979 s on 16 vCPUs (Intel Xeon)."]}